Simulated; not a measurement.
{"material": "amorphous Ti₀.₈Si₀.₂O₂ on monolayer MoS₂", "family": "amorphous insulators on monolayer channels", "design": {"channel": "MoS2", "host": "Ti", "guest": "Si", "share": 0.2, "nitrogen": 0}, "what": "one cell of amorphous Ti₀.₈Si₀.₂O₂", "formula": "Ti28O70Si7", "method": "Quenched from the melt with the learned potential PET-MAD, which also gave the vibrations, and relaxed with its cell in r²SCAN (our DFT code). The gap with vibrations is from one snapshot, so its difference from the gap at rest is noisy. A gap is at Γ. It passes over one filled level for every 20 anions, and up to as many empty ones that are spread over fewer than ten atoms. The number of empty levels that are passed over is 1 in r²SCAN, 0 in HSE06, and in dielectric-dependent PBE0 0 at rest and 0 in the snapshot. So those four gaps may not all end on the same level. With no empty level passed over in each, and the same filled ones, the gaps would be 3.50, 4.77, 5.75 and 5.53 eV. Our DFT code is version 0.2.0, and VASP is version 6.6.1, in our patched build r10. PET-MAD gives forces in two ways, as the gradient of its energy and by a quicker direct prediction, which needn't agree with it. This cell was quenched with the gradient, and the glasses in the method's own check against measurements with the direct forces. The optical permittivity is from r²SCAN in VASP.", "check_against_measurements": {"summary": "This method failed its check, against 20 barriers for holes by photoemission on MoS₂ and WS₂ of one or more layers. A change of insulator was 1.31 eV off (root mean square), where 0.5 was allowed and predicting no change gives 1.28. The values were 1.0 eV off, and the worst, one each of TiO₂ and ZnO, 2.5 eV. Three changes of channel on silica were 0.95 eV off, against 0.57. Six conduction edges by internal photoemission were from 0.4 eV too low to 1.4 eV too high. These figures are from before hydrogen was tethered to the anions in the melt. The channel's gap, which the barrier for electrons subtracts, is unchecked, as are the density, the permittivity and the bonds.", "properties": {}}, "caveats": ["By our own rule, a cell is partly crystallised if its cations' strongest Bragg peak is over half a perfect crystal's. Glassy ones have 0.15 to 0.4 of it, and some lie between.", "The hybrid's gaps of these glasses can miss those of real films by about 2 eV either way. Silica's is 9.9 eV against a measured 8.9 (Afanas'ev and Stesmans, 2000)."], "quench_ps": 14.7, "partly_crystallised": false, "density_g_cm3": 2.739, "optical_permittivity_zz": 3.686, "gap_ev": {"r2scan": 3.571, "hse06": 4.766, "dielectric_dependent_pbe0": 5.752, "dielectric_dependent_pbe0_with_vibrations": 5.53}, "cations": {"Si": {"anions_around": 4.0, "median_bond_angstrom": 1.626}, "Ti": {"anions_around": 4.643, "median_bond_angstrom": 1.84}}, "largest_force_left_ev_angstrom": 0.052, "structure_from_learned_potential": {"lattice_angstrom": [[11.73, 0.0, 0.0], [0.0, 11.73, 0.0], [0.0, 0.0, 11.73]], "sites_fractional": [["O", 0.6927, 0.1126, 0.5672], ["O", 0.9311, 0.4788, 0.4761], ["O", 0.7587, 0.4877, 0.071], ["O", 0.5516, 0.4136, 0.0249], ["O", 0.4426, 0.1096, 0.8545], ["O", 0.6206, 0.603, 0.3894], ["Ti", 0.6774, 0.6884, 0.5063], ["Ti", 0.674, 0.5194, 0.9455], ["Ti", 0.4641, 0.931, 0.1982], ["Ti", 0.8615, 0.4238, 0.1636], ["Ti", 0.8226, 0.1221, 0.4872], ["Si", 0.4593, 0.8601, 0.4608], ["Ti", 0.2128, 0.2565, 0.3618], ["O", 0.3792, 0.5244, 0.838], ["O", 0.1035, 0.992, 0.1241], ["O", 0.8763, 0.8455, 0.9891], ["Ti", 0.2226, 0.3973, 0.1733], ["O", 0.5962, 0.0103, 0.2227], ["O", 0.9026, 0.2535, 0.5271], ["Ti", 0.9326, 0.9791, 0.6929], ["O", 0.0616, 0.7373, 0.0988], ["O", 0.6747, 0.6058, 0.6342], ["Ti", 0.6623, 0.4553, 0.6646], ["Si", 0.5089, 0.542, 0.3378], ["O", 0.1491, 0.1323, 0.3012], ["O", 0.5609, 0.6308, 0.9717], ["O", 0.3995, 0.6329, 0.6312], ["O", 0.195, 0.577, 0.7547], ["O", 0.3571, 0.4185, 0.0808], ["O", 0.0527, 0.1413, 0.9529], ["Ti", 0.704, 0.1105, 0.1948], ["Ti", 0.5423, 0.1251, 0.5339], ["O", 0.8246, 0.9986, 0.8064], ["Ti", 0.3322, 0.6747, 0.764], ["O", 0.7629, 0.0593, 0.0597], ["O", 0.0988, 0.9175, 0.9217], ["O", 0.0506, 0.6733, 0.3621], ["O", 0.1421, 0.3474, 0.0507], ["Ti", 0.0918, 0.716, 0.7124], ["O", 0.4683, 0.9935, 0.4973], ["O", 0.1102, 0.7146, 0.5502], ["O", 0.7777, 0.1343, 0.3351], ["O", 0.4394, 0.1908, 0.0634], ["Ti", 0.2556, 0.4255, 0.7485], ["O", 0.547, 0.4173, 0.2888], ["O", 0.3272, 0.6384, 0.0244], ["O", 0.2627, 0.0693, 0.9844], ["Si", 0.1294, 0.0328, 0.9928], ["O", 0.1285, 0.3644, 0.2994], ["O", 0.3305, 0.8104, 0.4812], ["Si", 0.3998, 0.0837, 0.9824], ["O", 0.2339, 0.7592, 0.2638], ["O", 0.9721, 0.6012, 0.6605], ["Ti", 0.1876, 0.7806, 0.4219], ["O", 0.4076, 0.5325, 0.4309], ["O", 0.5684, 0.7971, 0.5221], ["O", 0.0305, 0.0962, 0.6946], ["O", 0.97, 0.4102, 0.8808], ["O", 0.2679, 0.1279, 0.714], ["O", 0.2998, 0.4325, 0.6011], ["Ti", 0.1429, 0.1952, 0.657], ["O", 0.3313, 0.9991, 0.2318], ["O", 0.647, 0.8642, 0.9325], ["O", 0.2157, 0.5549, 0.1964], ["O", 0.4735, 0.1942, 0.6516], ["O", 0.9137, 0.2979, 0.0881], ["Ti", 0.1786, 0.9913, 0.2581], ["Ti", 0.079, 0.6357, 0.2135], ["Ti", 0.5117, 0.8017, 0.9656], ["Ti", 0.7749, 0.9514, 0.945], ["O", 0.4801, 0.8427, 0.3253], ["O", 0.8325, 0.4244, 0.6743], ["Si", 0.8547, 0.383, 0.5408], ["Ti", 0.0164, 0.7908, 0.9629], ["O", 0.7181, 0.3772, 0.5021], ["Ti", 0.0198, 0.2939, 0.9777], ["O", 0.353, 0.3126, 0.8066], ["Ti", 0.9223, 0.533, 0.8], ["O", 0.0147, 0.6677, 0.8623], ["O", 0.8869, 0.9958, 0.5421], ["O", 0.5551, 0.2211, 0.4159], ["Si", 0.385, 0.1888, 0.7572], ["O", 0.227, 0.7852, 0.7408], ["O", 0.4637, 0.9691, 0.0256], ["Ti", 0.4807, 0.3213, 0.1313], ["O", 0.8328, 0.7065, 0.4847], ["O", 0.7938, 0.3759, 0.2924], ["O", 0.996, 0.8427, 0.7133], ["O", 0.6265, 0.2472, 0.1926], ["O", 0.5213, 0.439, 0.6007], ["O", 0.1286, 0.9148, 0.3895], ["Ti", 0.338, 0.6818, 0.1726], ["O", 0.4301, 0.7758, 0.8446], ["O", 0.1335, 0.3299, 0.7365], ["O", 0.9738, 0.5298, 0.1842], ["Ti", 0.4272, 0.5256, 0.9814], ["Ti", 0.966, 0.6296, 0.5006], ["Si", 0.409, 0.5099, 0.5677], ["O", 0.4466, 0.7909, 0.1174], ["O", 0.4534, 0.5988, 0.2273], ["O", 0.33, 0.3011, 0.2553], ["O", 0.1847, 0.2305, 0.5124], ["O", 0.7951, 0.5826, 0.8633], ["O", 0.6371, 0.4365, 0.8142], ["Ti", 0.6578, 0.3203, 0.3475]]}, "structure_after_r2scan": {"lattice_angstrom": [[11.786, -0.108, 0.022], [-0.108, 11.824, -0.035], [0.022, -0.035, 11.558]], "sites_fractional": [["O", 0.6982, 0.0944, 0.5636], ["O", 0.9329, 0.4794, 0.4704], ["O", 0.7624, 0.4735, 0.0659], ["O", 0.5556, 0.4089, 0.0133], ["O", 0.4403, 0.1021, 0.8442], ["O", 0.6125, 0.5953, 0.3962], ["Ti", 0.673, 0.6888, 0.507], ["Ti", 0.6784, 0.5227, 0.9452], ["Ti", 0.4532, 0.9366, 0.1974], ["Ti", 0.8748, 0.417, 0.1523], ["Ti", 0.826, 0.1135, 0.4794], ["Si", 0.4595, 0.8619, 0.4594], ["Ti", 0.1526, 0.2747, 0.3709], ["O", 0.3816, 0.519, 0.8473], ["O", 0.1031, 0.0056, 0.1278], ["O", 0.8765, 0.84, 0.0021], ["Ti", 0.2144, 0.3981, 0.1788], ["O", 0.5848, 0.0152, 0.2245], ["O", 0.8873, 0.2555, 0.5173], ["Ti", 0.9423, 0.9784, 0.6922], ["O", 0.0792, 0.7457, 0.098], ["O", 0.6701, 0.6106, 0.6387], ["Ti", 0.6621, 0.4595, 0.6619], ["Si", 0.5031, 0.5335, 0.3387], ["O", 0.1228, 0.1313, 0.3289], ["O", 0.559, 0.6269, 0.9828], ["O", 0.3991, 0.6224, 0.63], ["O", 0.1985, 0.5719, 0.7627], ["O", 0.3708, 0.4105, 0.1081], ["O", 0.065, 0.1501, 0.9498], ["Ti", 0.7031, 0.104, 0.1931], ["Ti", 0.5529, 0.123, 0.5281], ["O", 0.832, 0.9836, 0.8054], ["Ti", 0.3317, 0.6673, 0.7636], ["O", 0.761, 0.0522, 0.0569], ["O", 0.0926, 0.9259, 0.9216], ["O", 0.0378, 0.6806, 0.3566], ["O", 0.1598, 0.3636, 0.0317], ["Ti", 0.0959, 0.7163, 0.7105], ["O", 0.4717, 0.9956, 0.4918], ["O", 0.116, 0.7009, 0.546], ["O", 0.7924, 0.1051, 0.3238], ["O", 0.443, 0.1872, 0.0585], ["Ti", 0.2632, 0.421, 0.7688], ["O", 0.5455, 0.4142, 0.2807], ["O", 0.3233, 0.6263, 0.0327], ["O", 0.266, 0.0653, 0.9818], ["Si", 0.1312, 0.0397, 0.9935], ["O", 0.0822, 0.3619, 0.2666], ["O", 0.3316, 0.814, 0.4889], ["Si", 0.4022, 0.0804, 0.9764], ["O", 0.2355, 0.7511, 0.2731], ["O", 0.9707, 0.6068, 0.6587], ["Ti", 0.1912, 0.7819, 0.426], ["O", 0.4011, 0.5137, 0.4306], ["O", 0.568, 0.7997, 0.5187], ["O", 0.0338, 0.1015, 0.7045], ["O", 0.9701, 0.4284, 0.8747], ["O", 0.2774, 0.1422, 0.6884], ["O", 0.2991, 0.4217, 0.6165], ["Ti", 0.1409, 0.2058, 0.6695], ["O", 0.3239, 0.0071, 0.2386], ["O", 0.6484, 0.8564, 0.9346], ["O", 0.21, 0.5514, 0.2083], ["O", 0.4911, 0.1971, 0.6484], ["O", 0.9342, 0.3054, 0.0664], ["Ti", 0.1713, 0.0038, 0.2679], ["Ti", 0.0773, 0.6388, 0.2114], ["Ti", 0.5118, 0.7951, 0.9686], ["Ti", 0.7778, 0.941, 0.9465], ["O", 0.4715, 0.8414, 0.3211], ["O", 0.8294, 0.4288, 0.6697], ["Si", 0.8512, 0.3865, 0.535], ["Ti", 0.0177, 0.7965, 0.9674], ["O", 0.7168, 0.3912, 0.4931], ["Ti", 0.0427, 0.3056, 0.9531], ["O", 0.3672, 0.3091, 0.81], ["Ti", 0.919, 0.5461, 0.8003], ["O", 0.016, 0.6776, 0.8606], ["O", 0.9004, 0.9977, 0.5404], ["O", 0.5807, 0.2164, 0.4077], ["Si", 0.3944, 0.1899, 0.7485], ["O", 0.2336, 0.7806, 0.7385], ["O", 0.463, 0.9675, 0.0232], ["Ti", 0.5004, 0.3173, 0.1202], ["O", 0.8279, 0.7038, 0.4836], ["O", 0.8053, 0.3634, 0.2836], ["O", 0.0115, 0.8456, 0.7002], ["O", 0.6373, 0.2463, 0.1864], ["O", 0.5209, 0.4338, 0.6015], ["O", 0.1294, 0.9122, 0.3912], ["Ti", 0.3383, 0.6806, 0.1795], ["O", 0.4323, 0.7656, 0.8464], ["O", 0.1389, 0.3203, 0.7814], ["O", 0.9689, 0.5421, 0.167], ["Ti", 0.4281, 0.5207, 0.9945], ["Ti", 0.9623, 0.6307, 0.4958], ["Si", 0.4063, 0.4977, 0.5704], ["O", 0.4349, 0.7928, 0.1154], ["O", 0.4551, 0.6007, 0.2307], ["O", 0.2827, 0.3108, 0.2949], ["O", 0.134, 0.2709, 0.5298], ["O", 0.7927, 0.5981, 0.8684], ["O", 0.6437, 0.4395, 0.8135], ["Ti", 0.6645, 0.3306, 0.3413]]}, "run_times": ["r²SCAN and HSE06 on the channel in our DFT code, 2 runs (3 to 12 atoms): 8 to 30 s each on 16 vCPUs (AMD EPYC, Intel Xeon).", "melt and quench of the film with PET-MAD, 16 runs (132 atoms): 990 to 1,675 s each on 4 vCPUs (AMD EPYC, Intel Xeon).", "relaxation of the sheet on the film with PET-MAD and D3, 16 runs (168 atoms): 290 to 605 s each on 4 vCPUs (AMD EPYC, Intel Xeon).", "r²SCAN+rVV10 relaxation of the stack in our DFT code, 16 runs (168 atoms): 79 to 251 s each on 16 vCPUs (AMD EPYC, Intel Xeon).", "melt, quench and vibrations of the glass with PET-MAD, on its energy's gradient, 6 runs (105 atoms): 3,309 to 5,382 s each on 4 vCPUs (AMD EPYC, Intel Xeon).", "r²SCAN relaxation of the glass in our DFT code, 6 runs (105 atoms): 160 to 700 s each on 16 vCPUs (AMD EPYC).", "levels of the glass in our DFT code, once with HSE06 and twice with dielectric-dependent PBE0, 6 runs (105 atoms): 289 to 649 s each on 16 vCPUs (AMD EPYC, Intel Xeon)."]}